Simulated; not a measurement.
{"formula": "Tl3YAc2S6", "space_group": "C2/m", "property": "refractive index and optical absorption", "method": {"name": "r²SCAN+rVV10 by independent particles, moved to HSE06's gap, without excitons, local fields, phonons or spin–orbit coupling", "program": "dft", "known_error": "In our tests on 54 crystals with direct gaps over 1.2 eV, it missed the refractive index measured below the gap by 3% on average, while Abbe numbers were about a quarter too high, and absorption near the edge was often only half the measured."}, "notes": ["If p, d or f levels of Tl form a band edge, spin–orbit coupling mixes them, which can brighten a weak or forbidden transition, though not one that parity forbids, and can shrink the spread between polarisations.", "The onsets share the error of HSE06's gap. In our tests on 150 semiconductors to which it gave 1 to 4 eV, HSE06 missed the measured gap by 0.3 eV on average, and was up to about 1 eV too narrow in ionic ones.", "Coordinates of k are in the reciprocal axes of the conventional cell.", "The remaining notes are on the crystal's structure and ground state.", "The gap in r²SCAN+rVV10 is typically 20 to 30% too narrow, by our tests."], "caution": "Some of these results are doubtful; see the notes after them.", "structure": {"cell": {"a": 7.412, "b": 12.804, "c": 7.758, "beta": 108.44}, "sites": [["Tl", "2a", 0, 0, 0], ["Tl", "4g", 0, 0.3335, 0], ["Y", "2d", 0, 0.5, 0.5], ["Ac", "4h", 0, 0.1667, 0.5], ["S", "4i", 0.2584, 0, 0.7137], ["S", "8j", 0.2253, 0.3441, 0.7074]], "relaxed_in": "r²SCAN+rVV10", "starting_structure": "a calculated one from the Alexandria database"}, "values": {"refractive_index_at_long_wavelengths": 2.5, "electronic_permittivity": 6.27, "refractive_index_at_589_nm": 2.68, "refractive_index_at_589_nm_by_polarisation": {"along a": 2.66, "along b": 2.66, "perpendicular to the ab plane": 2.7}, "birefringence_at_long_wavelengths": 0.025, "birefringence_at_589_nm": 0.038, "abbe_number": null, "onset_of_direct_absorption_at_1_per_μm_eV": 3.22, "onset_above_band_gap_eV": 0.7, "onset_of_direct_absorption_at_10_per_μm_eV": 3.86, "direct_absorption_at_589_nm_per_μm": 0, "efficiency_of_an_ideal_solar_cell_0.5_μm_thick_by_direct_absorption_percent": 3.4}, "ground_state": {"method": "r²SCAN+rVV10", "program": "dft", "energy_above_hull_meV_per_atom": 44, "magnetic_order": "none"}, "notes_on_the_results": {"notes": ["Every transition is moved up by 0.36 eV, which makes the least direct gap 2.72 eV, as in HSE06. The band gap in HSE06 is 2.52 eV, and without phonons nothing is absorbed between the two.", "The transition across r²SCAN+rVV10's least direct gap, at the zone-boundary point k = (0, 0, 0.5), is weak: its Kane energy 2|p|²/m is 0.85 eV, as a mean over polarisations. The first transition at that point whose mean Kane energy is 1 eV or more lies 1.14 eV higher.", "Direct absorption that is under 1 per μm, but can still matter in a thick piece, begins at the least direct gap of 2.72 eV.", "Some polarisation reaches 1 per μm at 2.91 eV, and at 3.40 eV all of them do, a spread of 0.49 eV. The first polarisation lies nearly perpendicular to the ab plane and the last at 3° from a, 86° apart.", "Up to 10 eV, the mean ε₂, smoothed by 0.1 eV, has peaks of 13 at 4.9 eV and 3.8 at 8.1 eV.", "The mean index rises by 0.1481 from 656 to 486 nm, for an Abbe number of 11.3, which doesn't count, since the crystal absorbs at or near those wavelengths.", "Sunlight (AM1.5G) offers 5.9 mA/cm² above the band gap of 2.52 eV, of which a film 500 nm thick on a mirror, with no reflection at its front, absorbs 1.7 by direct transitions. With only the radiative loss of a perfect absorber with that gap, a film's efficiency would be 3.4%.", "Spin–orbit coupling, which is left out, narrows the least direct gap by 0.12 eV, and may move the onsets by as much."]}, "run_times": {"this_property": ["HSE06 single point with band energies (12 atoms, 3×3×3 k-mesh, bands at 8 k-points): 25 s on 32 vCPUs (Intel Xeon).", "r²SCAN+rVV10 single point with independent-particle optics, 2 runs (12 atoms, 60 k-points): 93 s (1 k-point for the optics, 52 empty bands) and 56 min (91 empty bands, k·p interpolation between the k-points) on 4 vCPUs (Intel Xeon).", "Together these used 4.0 vCPU-hours."]}}